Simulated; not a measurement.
{"material": "amorphous Si₆₈Al₂₁B₁₁ oxide", "nominal_atomic_percent": {"Al": 7.39, "B": 3.87, "O": 64.79, "Si": 23.94}, "how_its_cells_were_made": "The learned potential PET-MAD-S 1.6 cooled 6 melts of about 100 atoms (starting temperature 3900 to 4500 K) at 110 to 120 K/ps, with its pressure corrected to DFT's, to 45% of their starting temperature, and then to 300 K in a few ps. VASP, in r²SCAN+rVV10 without spin, then relaxed each glass's atoms and volume at 0 K. Springs kept the hot anions from pairing. So fast a quench leaves more disorder than a real glass has, and the composition may really crystallise or unmix.", "cell": "Number 2 of 6. One cell's values scatter about the glass's.", "atoms_in_the_cell": {"Al": 7, "B": 3, "O": 63, "Si": 24}, "structure": {"method": "A learned potential's quench, last relaxed in r²SCAN+rVV10 by our DFT code.", "cubic_cell_side_angstrom": 11.119, "positions_angstrom": {"Al": [[0.33, 5.8, 10.76], [0.86, 11.06, 8.39], [10.47, 4.58, 2.24], [8.75, 0.12, 0.33], [4.22, 7.54, 8.04], [2.48, 6.84, 5.99], [1.86, 3.17, 0.73]], "B": [[1.01, 6.99, 2.22], [2.71, 1.72, 5.04], [7.05, 9.92, 9.73]], "O": [[2.47, 0.17, 7.48], [2.55, 8.08, 4.79], [1.2, 9.46, 9.03], [7.74, 10.67, 6.92], [0.06, 0.61, 2.62], [2.41, 7.45, 7.71], [10.4, 4.97, 3.89], [2.03, 9.98, 2.93], [1.68, 0.91, 4.66], [1.36, 6.99, 10.09], [7.94, 3.21, 10.09], [0.02, 9.98, 4.51], [4.33, 8.98, 3.03], [0.09, 7.73, 2.89], [6.61, 1.03, 4.89], [9.7, 5.55, 6.43], [8.44, 3.68, 5.12], [8.69, 7.92, 7.04], [5.98, 10.31, 10.46], [8.97, 9.73, 1.1], [6.1, 9.67, 4.97], [1.52, 3.86, 7.88], [11.0, 7.29, 8.01], [5.66, 4.35, 9.46], [6.79, 8.98, 2.44], [4.17, 9.27, 8.24], [8.55, 7.2, 1.58], [7.29, 0.85, 0.83], [5.78, 1.7, 9.92], [1.59, 1.47, 0.55], [4.22, 6.51, 6.4], [1.64, 5.39, 5.74], [10.74, 7.68, 5.44], [10.06, 1.2, 0.31], [7.12, 8.75, 9.11], [0.29, 3.14, 1.76], [9.75, 6.1, 10.58], [5.78, 7.26, 4.28], [5.18, 0.12, 6.9], [6.08, 7.84, 6.97], [10.17, 3.7, 8.8], [5.35, 2.73, 3.15], [7.67, 3.8, 7.59], [2.31, 7.38, 2.24], [7.36, 6.24, 8.6], [8.78, 1.63, 8.1], [0.73, 1.59, 9.01], [0.58, 5.84, 1.49], [7.03, 5.93, 11.08], [8.23, 10.75, 9.6], [4.93, 6.81, 9.41], [9.01, 8.76, 3.64], [3.38, 3.44, 1.44], [6.77, 5.57, 5.92], [11.02, 3.37, 5.86], [4.71, 1.1, 1.1], [5.93, 3.4, 0.76], [2.51, 2.92, 5.63], [8.96, 4.65, 1.44], [1.04, 4.04, 10.43], [4.0, 1.33, 4.82], [5.8, 3.25, 5.7], [10.34, 10.69, 7.8]], "Si": [[2.79, 8.59, 3.28], [3.88, 10.62, 7.55], [5.72, 6.74, 5.79], [6.34, 3.18, 10.33], [0.16, 1.49, 1.28], [8.56, 5.94, 0.56], [5.42, 2.11, 4.62], [0.58, 3.18, 9.01], [5.91, 0.67, 0.08], [4.78, 2.67, 1.63], [5.78, 8.77, 3.65], [8.86, 0.05, 8.02], [10.53, 8.54, 4.12], [1.39, 3.9, 6.26], [8.36, 8.68, 2.14], [6.48, 10.91, 5.92], [1.18, 7.89, 8.78], [8.68, 3.12, 8.65], [6.2, 5.87, 9.69], [10.04, 7.08, 6.75], [9.9, 4.4, 5.28], [0.99, 10.96, 3.68], [7.18, 4.02, 6.08], [7.4, 7.69, 7.94]]}}, "density": {"method": "The volume that VASP's r²SCAN+rVV10 gave after the learned potential's quench.", "known_error": "It was 4% from the measured density (root mean square) in 45 oxide glasses and dense films.", "g_per_cm3": 2.3}, "thermal_conductivity": {"method": "Calculated by the harmonic theory of Allen and Feldman, in r²SCAN+rVV10 without spin, by our plane-wave PAW DFT code. That relaxed the cell's atoms again at its volume, to 0.003 eV/Å, and found its force constants by perturbation theory, at 500 eV and Γ. They were interpolated to 4×4×4 wavevectors, with the long-ranged forces of the Born charges. A mode's diffusivity sums its couplings to the others by the heat flux, and we gave that sum's delta function a Gaussian's standard deviation of 1.6 meV, which is four spacings of the lower half of the modes. The modes have Bose–Einstein statistics, and the structure is frozen at every temperature. Anharmonicity, the long free paths of sound waves, any electrons' heat and a film's interfaces are left out.", "known_error": "It usually reads low, and it failed its check on films. For about 55 bulk oxide glasses at room temperature, it gave a median 0.8 of the measured value, and 0.65 to 1.1 for eight in ten. About a quarter of those were measured as diffusivities, which we multiplied by our own heat capacities. For 19 oxide and nitride films the median was 0.8 too, but that range was 0.5 to 1.6, and it predicted the changes between one laboratory's films no better than assuming none. In–Zn and In–Ga–Zn oxides read 0.45 to 0.75, and no oxide of Hf or Zr could be checked. Other temperatures are nearly unchecked, and the cold values can be much lower still, as Si₃N₄'s was at 100 K.", "at_300_k_w_per_m_k": 0.894, "along_x_y_and_z_at_300_k_w_per_m_k": [0.954, 0.935, 0.793], "by_temperature_w_per_m_k": {"100 K": 0.432, "150 K": 0.61, "200 K": 0.735, "250 K": 0.826, "300 K": 0.894, "400 K": 0.987, "500 K": 1.05, "600 K": 1.08}}, "dielectric_response": {"method": "Perturbation theory in r²SCAN+rVV10 by our DFT code, on a shifted 2×2×2 mesh, with the ions' part from the harmonic modes at Γ. One soft mode can dominate that part in a cell.", "known_error": "These weren't themselves checked against measurements. In 356 oxide cells both constants were a median 2% above those of a method in VASP, whose static constant erred by about 25% against measured oxides. That one was 1.6 to 1.8 times too high for five of nine films with much La or Zr, and only 0.4 to 0.6 of the four highest measured constants, those of Nb₂O₅, SrTa₂O₆, LaLuO₃ and a bismuth borate.", "electronic_dielectric_constant": 2.23, "static_dielectric_constant": 4.2, "mean_born_charges_e": {"Al": 2.67, "B": 2.25, "O": -1.61, "Si": 3.17}}, "run_times": ["r²SCAN+rVV10 relaxation, perturbation theory with a field and Allen–Feldman sums in our DFT code (97 atoms): 490 s on 16 vCPUs (AMD EPYC)."]}